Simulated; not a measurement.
{"formula": "ZrPd4Zn2Ga", "space_group": "P4/mmm", "property": "plasma frequency and Fermi velocity", "method": {"name": "r²SCAN", "program": "The DFT code and BoltzTraP2 26.3.1", "known_error": "In our tests on 28 metals, its plasma frequencies missed the measured ones by 13% in the median and were mostly too high, most of all in the magnets Fe and FeSn, at 1.7 and 2.6 times the measured."}, "notes": ["BoltzTraP2 interpolated the bands from 168 irreducible k-points. The sums over the Fermi surface are at 300 K, without spin–orbit coupling. The plasma frequency is Drude's, unscreened. All electrons are taken to have one mean free path λ, which isn't calculated. Correlations that make electrons heavier are left out."], "values": {"plasma_frequency_eV": 5.26, "rms_fermi_velocity_1e5_m_per_s": 6.04, "resistivity_times_mean_free_path_1e-16_ohm_m2": 11.7, "lowest_plasma_frequency_eV": 4.01, "highest_plasma_frequency_eV": 5.79, "resistivity_times_mean_free_path_along_best_axis_1e-16_ohm_m2": 10.1, "resistivity_times_mean_free_path_along_worst_axis_1e-16_ohm_m2": 16.8}, "structure": {"cell": {"a": 4.487, "c": 6.062}, "sites": [["Zr", "1a", 0, 0, 0], ["Pd", "4i", 0, 0.5, 0.2653], ["Zn", "1b", 0, 0, 0.5], ["Zn", "1c", 0.5, 0.5, 0], ["Ga", "1d", 0.5, 0.5, 0.5]], "relaxed_in": "r²SCAN", "starting_structure": "a calculated one from the Open Quantum Materials Database"}, "ground_state": {"method": "r²SCAN", "program": "dft", "energy_above_hull_meV_per_atom": 86, "magnetic_order": "none"}, "notes_on_the_results": {"notes": ["The plasma frequency is 5.79 eV in the ab plane and 4.01 along c, with a root mean square of 5.26. On their own k-mesh, these sums have 0.44 states per eV and atom at the Fermi level.", "The resistivity times λ is 10.1 × 10⁻¹⁶ Ω m² in the ab plane and 16.8 along c, with a harmonic mean of 11.7."]}, "run_times": {"this_property": ["r²SCAN single point with band energies, 2 runs (8 atoms, 360 k-points): 17 s (bands at 72 k-points) and 19 s (bands at 168 k-points) on 4 vCPUs (AMD EPYC).", "r²SCAN single point with band energies (8 atoms, 360 k-points, bands at 320 k-points): 13 s on 16 vCPUs (AMD EPYC).", "BoltzTraP2, band interpolation and Boltzmann transport, 2 runs (8 atoms): 7 s (4 bands, 72 irreducible k-points) and 8 s (5 bands, 168 irreducible k-points) on 4 vCPUs (Intel Xeon).", "Together these used 6.9 vCPU-minutes."]}}